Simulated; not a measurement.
{"step": "CCHCHCCCH2CH2CO* → CH2CH2CCCHCHC* + CO*", "face": "Ir(211)", "about": "Part of a network of reactions for the thermal atomic layer deposition of Ir on itself. The slab was cut from the crystal at rev-vdW-DF2's lattice (a = 3.859 Å), and is 8.5 Å thick, with its lowest 50% of atoms held. It has (111) terraces three atoms wide, between (100) steps. In rev-vdW-DF2's tests of this slab with Cl, CO and an adatom, a finer k-mesh than the energies' moved an energy of adsorption by up to 0.008 eV (0.4%), a wider cell (where the site was the same) by 0.009 eV (0.5%), and more held layers by 0.02 eV (1.2%), where the percentages are of those energies' mean size.", "method": "Plane-wave PAW DFT in our DFT code. rev-vdW-DF2 made the structures and vibrations, from starts that learned potentials proposed, and r²SCAN+rVV10, optB88-vdW and RPBE are single points on those structures. optB88-vdW is close kin to rev-vdW-DF2, so their agreement shows little, and RPBE has no dispersion, so it binds large fragments too weakly. A star marks what is adsorbed. Each fragment is alone in its cell on a clean face, where a film that grows is crowded and rough. Energies are electronic, with no zero-point energy unless they say so. The slab is Ir72, with its lowest 36 atoms held, in a cell of 1.09 nm² by 25 Å, with a dipole correction. Its k-mesh is 2×2 shifted for structures and 3×3 shifted for energies, which are extrapolated from a Gaussian smearing of 0.2 eV. Each energy had a search for lower electronic states. rev-vdW-DF2's also tested for a magnet, and the other methods have spin only where it found one. Wavenumbers are with the slab held still, so by the reduced mass the stretch of a bond to one of its atoms is too low, by up to about half where that atom is much the lighter. Reactants and products are each at their lowest found, and apart, from runs that aren't among those timed here. Atoms count as bonded within 1.22 times the sum of their covalent radii plus 0.1 Å, and hollows of different stacking aren't told apart.", "search": "The learned potential PET-MAD began 18 scans and 40 guesses with the bonds half made, and refined the lowest, which it also tried at 24 other places. Another learned potential climbed from 32 copies of the lowest tops. DFT tried 4 of the lowest paths, and a lower one may exist. Moves between sites and conformers are taken to be faster than the step. One calculator jumped between all these structures, which is the likely cause of any warning on its trajectory's energy.", "known_errors": ["Against 15 barriers of small molecules on Ru, Rh, Ir and NiAl, derived from measurements (three are those of functionals that match molecular beams, one of them RPBE), the mean absolute error was 0.41 eV (46% of the mean size) in rev-vdW-DF2, 0.50 (55%) in r²SCAN+rVV10, 0.35 (39%) in optB88-vdW and 0.16 (18%) in RPBE. On average rev-vdW-DF2 put the 7 from the gas 0.56 eV (77%) too low, the 5 splittings on the surface 0.29 eV (31%) too low and the 3 recombinations 0.28 eV (22%) too high. In rev-vdW-DF2, 29 differences between them of over 0.2 eV (0.87 on average) were 58% off, and 86% had the right sign. So rev-vdW-DF2 missed our pass mark (0.2 eV and 25%, with differences under 50% off and 85% right in sign). RPBE met it. Trends between faces are barely tested. No measured case had a halogen, a precursor or a large ligand, or was on Mo or a silicide.", "A random 162 steps were searched again on PET-MAD alone, about three times as hard and from another seed. In rev-vdW-DF2 its top was over 0.1 eV lower (about 14% of a typical barrier) in 24, and that much higher in 11. Only 10 of the lower ones were converged saddles that lead to the products, and those were at most 0.5 eV lower.", "As a test of the program alone, VASP made r²SCAN+rVV10 single points on the same structures for 1099 steps of smaller fragments without spin. Its barriers differed from our DFT code's by a mean 0.004 eV (0.6% of their mean size), and by at most 0.03."], "outcome": "The top is a saddle that was converged on DFT's forces, with a negative curvature along its mode. DFT relaxations from its two sides gave the structures before and after it. Those could stop at 0.05 eV/Å, so either may be a shelf and no true minimum.", "top_above_the_reactants_eV": {"rev-vdW-DF2": 0.82, "r²SCAN+rVV10": 0.88, "optB88-vdW": 0.77, "RPBE": 0.56, "range": "0.32 eV, 42% of their mean size (0.11 eV without RPBE)"}, "reaction_energy_eV": {"rev-vdW-DF2": -0.7, "r²SCAN+rVV10": -0.87, "optB88-vdW": -0.53, "RPBE": -0.37, "range": "0.50 eV, 81% of their mean size (0.34 eV without RPBE)", "signs": "agree"}, "rates": {"about": "By transition-state theory, at kT/h over the highest in free energy of the top and the two sides, with no tunnelling, diffusion or count of equivalent paths. Where two fragments meet, a constant is per site, and is to be multiplied by both coverages. The adsorbate's atoms vibrate harmonically on a rigid slab, with imaginary modes and those under 50 cm⁻¹ raised to that, which understates the entropy of what is loosely bound.", "°C": [200, 300, 400], "forward": {"rev-vdW-DF2_zero_point_change_to_the_top_eV": -0.06, "rev-vdW-DF2_prefactor_over_the_top_at_300_°C_per_s": "2.3e+13", "log10_rate_constant_per_s": {"rev-vdW-DF2": [5.1, 6.6, 7.7], "r²SCAN+rVV10": [4.5, 6.1, 7.2], "optB88-vdW": [5.7, 7.1, 8.1], "RPBE": [7.9, 8.9, 9.7], "range": [3.4, 2.8, 2.5], "range_without_RPBE": [1.2, 1.0, 0.9]}}, "backward": {"rev-vdW-DF2_zero_point_change_to_the_top_eV": 0.0, "rev-vdW-DF2_prefactor_over_the_top_at_300_°C_per_s": "1.1e+13", "log10_rate_constant_per_s": {"rev-vdW-DF2": [-3.3, -0.4, 1.6], "r²SCAN+rVV10": [-5.7, -2.4, -0.1], "optB88-vdW": [-0.8, 1.6, 3.4], "RPBE": [3.1, 4.9, 6.1], "range": [8.8, 7.3, 6.2], "range_without_RPBE": [4.9, 4.0, 3.5]}}}, "in_rev-vdW-DF2": {"apart": {"CCHCHCCCH2CH2CO*": "C to 3 Ir; C to 1 Ir (×2); C to 2 Ir; O to 1 Ir", "CH2CH2CCCHCHC*": "C to 3 Ir; C to 1 Ir (×3); C to 2 Ir (×2)", "CO*": "C to 1 Ir"}, "along_the_path": {"before": {"eV_against_the_top_on_the_structures_mesh": -0.44, "parting_C11–C14_Å": 1.54, "bonded": "C to 3 Ir; C to 1 Ir (×3)"}, "top": {"eV_against_the_top_on_the_structures_mesh": 0.0, "parting_C11–C14_Å": 1.89, "bonded": "C to 3 Ir; C to 1 Ir (×4)"}, "after": {"eV_against_the_top_on_the_structures_mesh": -0.91, "parting_C11–C14_Å": 2.8, "bonded": "C to 3 Ir; C to 1 Ir (×3); C to 2 Ir"}}, "at_the_top": {"bonds_to_the_slab_Å": {"C1–Ir(s)": [2.0, 2.04, 2.09], "C6–Ir(s)": [2.05], "C7–Ir(s)": [1.95], "C11–Ir(s)": [2.49], "C14–Ir(s)": [1.87]}, "own_bonds_Å": {"C1–C2": 1.43, "C2–C4": 1.38, "C4–C6": 1.43, "C6–C7": 1.39, "C7–C8": 1.5, "C8–C11": 1.53, "C11–C14": 1.89, "C14–O15": 1.18}, "bader_charge_e": -0.64, "bader_charges_e": {"C1": -0.39, "C2": 0.01, "C4": 0.0, "C6": -0.14, "C7": -0.17, "C8": 0.06, "C11": -0.09, "C14": 0.9, "O15": -1.12}, "work_function_eV": {"clean": 5.53, "with_it": 4.61}, "d_band_centre_of_the_bonded_atoms_when_clean_eV": -1.98, "largest_move_of_a_slab_atom_Å": 0.18, "wavenumbers_cm-1": "342i 54 71 108 165 192 252 281 328 363 389 409 420 443 470 500 538 561 678 734 746 793 860 886 913 977 1053 1073 1099 1128 1139 1183 1261 1320 1381 1385 1394 1423 1852 2882 2930 2972 3032 3053 3101", "structure_Å": "C1 0.00 0.00 1.08; C2 -0.05 -0.50 2.42; H3 -0.98 -0.52 2.98; C4 1.16 -0.98 2.88; H5 1.26 -1.43 3.88; C6 2.24 -0.95 1.95; C7 3.45 -1.64 1.91; C8 4.29 -2.29 2.96; H9 3.64 -2.67 3.78; H10 4.93 -1.52 3.43; C11 5.16 -3.45 2.47; H12 4.55 -4.25 2.02; H13 5.77 -3.89 3.26; C14 6.66 -2.63 1.67; O15 7.29 -1.93 2.38; Ir(s) -0.71 -0.95 -0.65; Ir(s) 1.80 -0.13 0.12; Ir(s) -0.41 1.67 0.07; Ir(s) 3.83 -1.83 0.01; Ir(s) 6.03 -3.51 0.14"}}, "run_times": ["a search for a fragment's poses with the learned potential PET-MAD (87 atoms): 861 s on 16 vCPUs (AMD EPYC).", "a search for a step's saddles with the learned potential PET-MAD (87 atoms): 874 s on 16 vCPUs (AMD EPYC).", "rev-vdW-DF2 search for a saddle and its ends in our DFT code, with the learned potential PET-MAD choosing the steps, 2 runs (87 atoms): 929 to 1,724 s each on 16 vCPUs (AMD EPYC, Intel Xeon).", "rev-vdW-DF2 relaxation of a slab in our DFT code (72 atoms): 37 s on 16 vCPUs (AMD EPYC).", "rev-vdW-DF2 single point on a slab in our DFT code, with a search for lower electronic states, 3 runs (72 to 87 atoms): 23 to 438 s each on 16 vCPUs (AMD EPYC).", "r²SCAN+rVV10 single point on a slab in our DFT code, with a search for lower electronic states, 2 runs (72 to 87 atoms): 120 to 280 s each on 16 vCPUs (AMD EPYC, Intel Xeon).", "optB88-vdW single point on a slab in our DFT code, with a search for lower electronic states, 2 runs (72 to 87 atoms): 48 to 97 s each on 16 vCPUs (AMD EPYC, Intel Xeon).", "RPBE single point on a slab in our DFT code, with a search for lower electronic states, 2 runs (72 to 87 atoms): 37 to 41 s each on 16 vCPUs (AMD EPYC).", "searches for saddles and their ends with a learned potential, and not DFT (87 atoms): 16 s on one shared H100.", "rev-vdW-DF2 force constants of an adsorbate by finite differences in our DFT code, 3 runs (87 atoms): 570 to 829 s each on 16 vCPUs (AMD EPYC, Intel Xeon)."]}